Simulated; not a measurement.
{"formula": "Ag2GaBSe4", "space_group": "I-4", "property": "point defect", "of": {"defect": "Se vacancy"}, "method": {"name": "r²SCAN supercell at one k-point, searched from several starting structures in PBEsol, corrected for its size, and set against HSE06's band edges", "program": "VASP 6.6.1, with our DFT code for the band edges and the permittivity, and pydefect 0.10.1 for the correction", "known_error": "Seven anion vacancies' levels were 0.6 eV from measured ones on average; formation energies were 0.5 eV off for Schottky and Frenkel pairs, nearly all in halides, and a like calculation of neutral oxygen vacancies was 0.8 eV off."}, "notes": ["Charges from +2 to −2 were calculated, in a supercell of 48 atoms whose images lie 10.6 Å apart. There, at one mean-value k-point, away from Γ, VASP relaxed 15 defect structures with PBEsol, and then, with r²SCAN, the best at each charge that the defect held. A relaxation stops, often at its first step in the second functional, once it is predicted to gain under 4 meV more in the first or 8 meV in the second, and that gain is counted. One that runs out of steps may have up to 50 meV left. The size correction (after Kumagai and Oba) uses a static permittivity of 10.1 to 11.0 by axis.", "The remaining notes are on the crystal's structure and ground state.", "r²SCAN puts Cu's and Ag's filled d levels too high, so such a compound's gap is typically 0.6 to 1.1 eV too narrow, and can close."], "caution": "Some of these results are doubtful; see the notes after them.", "values": {"host_band_gap_eV": 1.93, "stable_charges": [2, 0, -1, -2], "transition_levels": [{"charges": "+2/0", "above_valence_band_eV": 0.44, "below_conduction_band_eV": 1.5}, {"charges": "0/-1", "above_valence_band_eV": 1.64, "below_conduction_band_eV": 0.3}, {"charges": "-1/-2", "above_valence_band_eV": 1.81, "below_conduction_band_eV": 0.12}], "formation_energy_with_fermi_level_at_valence_band_top_eV": {"+2": 1.0, "+1": 2.17, "0": 1.87, "-1": 3.5, "-2": 5.32}, "formation_energy_with_fermi_level_in_mid_gap_eV": 1.87, "growth_for_these_energies": {"favours_the_defect": "most", "chemical_potentials_from_elements_at_0_K_eV": {"Se": -0.11}, "in_equilibrium_with": ["the phases into which the crystal would decompose, in its place", "solid BSe from our own calculations", "solid BSe₂ from the Materials Project"]}, "unpaired_electrons": {"+2": 0, "0": 0, "-1": 1, "-2": 0}, "capture_of_a_carrier": {"charge_before": -1, "captures": "hole", "zero_phonon_line_eV": 1.64, "relaxation_energy_eV": 0.47, "mean_phonon_energy_meV": 25, "huang_rhys_factor": null, "classical_barrier_to_nonradiative_capture_eV": 0.73, "emission_peak_if_radiative_eV": 1.17, "emission_width_at_300_K_eV": 0.38}}, "structure": {"cell": {"a": 5.883, "c": 10.154}, "sites": [["Ag", "2a", 0, 0, 0], ["Ag", "2c", 0, 0.5, 0.25], ["Ga", "2b", 0, 0, 0.5], ["B", "2d", 0, 0.5, 0.75], ["Se", "8g", 0.1935, 0.2786, 0.6366]], "relaxed_in": "r²SCAN", "starting_structure": "a calculated one from the Alexandria database"}, "ground_state": {"method": "r²SCAN", "program": "our DFT code", "energy_above_hull_meV_per_atom": 29, "magnetic_order": "none"}, "notes_on_the_results": {"notes": ["Aligned by the mean electrostatic potential, HSE06's valence-band top lies 0.39 eV below r²SCAN's, and its conduction-band bottom 0.23 eV above r²SCAN's, whose gap is 1.31 eV with the supercell's settings. Unless it is said below, a deep level stays put while those edges move, so its depth changes by that edge's shift.", "The level (+2/0) takes more than one electron at once (negative U), and there the charge +1 lies 0.74 eV higher.", "At a charge of +2, its nearest B (at first 2.08 Å away) moves about 0.65 Å outwards, and its nearest Ga (at first 2.43 Å away) moves about 0.9 Å outwards. At a charge of 0, one Ag atom nearby moves 1.0 Å towards the site, and then has 1 Ga at 2.68 Å, 2 Se at 2.75 to 2.83 Å and 2 Ag at 2.76 to 3.22 Å, while one other Ag atom moves 0.8 Å towards the site. At a charge of −1, with one unpaired electron and 51% of the atoms' spin on one B, one Ag and one Ga, one Ag atom nearby moves 2.2 Å, into the empty site, and then has 1 B at 2.28 Å, 1 Ga at 2.60 Å and 2 Ag at 2.71 to 3.10 Å, while one other Ag atom moves 1.1 Å towards the site. At a charge of −2, one Ag atom nearby moves 2.0 Å towards the site, and then has 1 B at 2.21 Å, 1 Ga at 2.66 Å and 2 Ag at 2.74 to 3.06 Å, while one other Ag atom moves 1.1 Å towards the site.", "These energies put the crystal 29 meV per atom above its competing phases of other formulas, which is within the functional's error, so it is taken as level with them, which narrows the chemical potentials' range or fixes them.", "At a charge of −1 the defect can capture a hole from the valence-band top, which frees 1.64 eV. The atoms then move, by 16.2 amu^½ Å in mass-weighted distance, and give 0.47 eV to phonons, so the emission peaks at 1.17 eV. Of that relaxation, 0.05 eV is the correction for the cell's size, mostly for the ions' polarisation beyond it. The motion and its forces are only those within the cell. By the forces that set off that motion, the phonons' mean energy is 25 meV, and so the Huang–Rhys factor is 18. That makes the band 0.26 eV wide at half its height in the cold, and 0.38 eV at 300 K. The two states' parabolas cross 0.73 eV up, which is the classical barrier to capture without light. Any error in HSE06's gap passes into these energies. Stiff modes rule the phonons' mean energy, and far softer ones the atoms' motion, so that Huang–Rhys factor can't be trusted. In our tests in GaN, this method's emission peaks were 0.15 to 0.9 eV too low.", "That near the conduction-band bottom, and at so high a charge, (−1/−2) may not lie in the gap at all, given the error of the correction for the cell's size.", "The level (−1/−2) lies inside r²SCAN's own conduction band, and would leave the gap if it moved with that edge to HSE06's. The charge −1 is stable by only 0.09 eV, which is within this method's error, so it may not be stable at all. At a charge of −1 it has in effect become Ag on Se's site beside a vacancy of Ag. No barrier to that change was calculated, so a plain vacancy may persist, with other levels. Only the nearest neighbours are listed, so longer bonds may be left out."]}, "run_times": {"this_property": ["Our DFT code, r²SCAN single point (8 atoms, 4×4×4 k-mesh): 5 s on 4 vCPUs (AMD EPYC 9R45).", "Our DFT code, HSE06 single point with band energies (8 atoms, 5×5×5 k-mesh, bands at 1 k-point): 82 s on 16 vCPUs (AMD EPYC).", "Our DFT code, r²SCAN single point with band energies (8 atoms, 5×5×5 k-mesh, bands at 4 k-points): 12 s on 4 vCPUs (AMD EPYC).", "Our DFT code, r²SCAN DFPT Γ-point phonons, permittivity and Born charges with their ground state (8 atoms, 128 k-points, 432-point k-mesh for the density and further k-points of its own for the field's response): 77 s on 16 vCPUs (AMD EPYC).", "pydefect, finite-size charge corrections, 16 runs: 2 to 3 s each on 4 vCPUs, summing to 35 s.", "Its runs, timed or not, include those on the perfect crystal, and any on an element, but not those behind its hull of competing phases."]}}